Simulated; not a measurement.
{"formula": "Ni3Fe2Sb(PO4)6", "space_group": "R3", "property": "Mössbauer parameters", "of": {"nucleus": "121Sb"}, "method": {"name": "r²SCAN", "program": "dft", "known_error": "In our tests its isomer shifts missed 16 measured ones by 0.5 mm/s on average, and its quadrupole couplings missed 83 measured ones of various elements, three of them Sb's, by 10% in the median."}, "notes": ["The parameters are for atoms at rest. Velocities are for the γ ray of 37.13 keV. They are calculated without the U, on the structure and in the magnetic order that r²SCAN+U gave. The coupling is eQVzz, for the ground level's tabulated quadrupole moment Q of −543 mb (Stone, IAEA, INDC(NDS)-0833, 2021).", "The hyperfine field rests on the calculated magnetic order, leaves out its orbital and dipolar parts, and isn't given as a value. At Sb in Pd₂MnSb it was 15% too large (Phys. Rev. C 13, OSTI 7362589).", "The isomer shift is against InSb, from the density at the nucleus by a straight line that is fitted to the measured shifts of 16 sites. In our tests that line put InSb itself at +0.47 mm/s, and not at zero. How well it ranks similar crystals hasn't been tested.", "Spin–orbit coupling is left out, which can move the gradients at and beside Sb. In our tests it moved some heavy elements' by next to nothing, and Bi's in Bi₂Se₃ by over half.", "The gradients are those of the magnetic state, whose order, uneven filling of the orbitals or slight distortion can give a site a gradient or an asymmetry that the structure's symmetry forbids.", "The remaining notes are on the crystal's structure and ground state.", "r²SCAN+U can choose the wrong magnetic order, or give one to a crystal that really has none."], "caution": "The crystal's structure or ground state is in some doubt; see the notes after the results.", "structure": {"cell": {"a": 8.589, "c": 20.149}, "sites": [["Ni", "3a", 0, 0, 0], ["Ni", "3a", 0, 0, 0.2119], ["Ni", "3a", 0, 0, 0.4966], ["Fe", "3a", 0, 0, 0.3548], ["Fe", "3a", 0, 0, 0.864], ["Sb", "3a", 0, 0, 0.7118], ["P", "9b", 0.0049, 0.7069, 0.1043], ["P", "9b", 0.0385, 0.367, 0.2695], ["O", "9b", -0.0024, 0.8265, 0.4267], ["O", "9b", 0.01, 0.1793, 0.2858], ["O", "9b", 0.0022, 0.7965, 0.1671], ["O", "9b", 0.0126, 0.2042, 0.6676], ["O", "9b", 0.0087, 0.8356, 0.7804], ["O", "9b", 0.1315, 0.6714, 0.7078], ["O", "9b", 0.1488, 0.4583, 0.2102], ["O", "9b", 0.1655, 0.4829, 0.5931]], "relaxed_in": "r²SCAN+U (U = 2.4 eV on Ni and 2.5 eV on Fe)", "starting_structure": "a calculated one from the Alexandria database"}, "values": {"sites": {"Sb": {"isomer_shift_mm_per_s": 9.32, "quadrupole_coupling_mm_per_s": -0.03, "Vzz_1e21_V_per_m2": 0.063, "asymmetry": 0, "Vzz_axis": "along c", "contact_hyperfine_field_T": null}}}, "ground_state": {"method": "r²SCAN+U", "program": "dft", "energy_above_hull_meV_per_atom": 108, "magnetic_order": "ferrimagnetic", "kind_of_order_is_decided_in_this_method": false}, "notes_on_the_results": {"notes": ["At Sb the calculation gives a contact hyperfine field of +8.0 T, counted as positive along the crystal's net spin moment.", "By Löwdin's projections, Sb's valence shell holds 0.93 s and 1.68 p electrons, of which the p orbital along the axis of Vzz holds 0.57 electrons, and the two across it 0.56 each on average. These counts move charge from anions to cations, so they compare only between sites with like neighbours, and to about 0.03 electron. In our tests an imbalance of under 0.2 electron followed the gradient poorly. In a few test crystals an s electron was worth about −19 mm/s of shift, and a p electron +1.", "The remaining notes are on the crystal's structure and ground state.", "The magnetic order is undecided, since the lowest states are too close to rank with confidence.", "The electrons with a U may settle in several states, and this is the lowest that a search found in this cell.", "The ground state's Fermi level lies about 0.1 eV below a gap of about 1.1 eV, with 1 hole between them for every 36 atoms.", "The crystal comes out as a metal with its U, which suits insulators: a U favours moments, and an order of charges or orbitals that would open a gap can be missed."]}, "run_times": {"this_property": ["r²SCAN single point, 3 runs (36 atoms, spin-polarised): from 38 s (3×3×3 k-mesh) to 4.9 min (6×6×6 k-mesh) on 16 vCPUs (Intel Xeon), summing to 9.4 min.", "r²SCAN single point with electric field gradients, 2 runs (36 atoms, spin-polarised): 2.9 min (5×5×5 k-mesh) and 3.7 min (6×6×6 k-mesh) on 16 vCPUs (Intel Xeon).", "Together these used 4.2 vCPU-hours."]}}